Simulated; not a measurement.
{"series": "Knocking atoms off bare Si(100), with buckled dimers (p(2×2)), then modified (added HCl: 4 in the cell, or 3.4 per nm²), along the normal", "what_changes": "the kicked atoms", "about": "These values are gathered from the members' own records, and the series may have further members that aren't given here. A pair of members is compared in the methods that have both. The methods disagree on it if two put it in opposite orders, each by more than any stated margin, and it's otherwise too close to tell if one is within that margin. Signs are counted likewise. A percentage is null where the mean size is within the margin. Agreement between methods doesn't show that they're right.", "quantities": [{"quantity": "the least kick that takes it off, in eV", "methods_and_checks": ["Molecular dynamics in r²SCAN in VASP, on few k-points, with each threshold found to within 3%. Where surfaces are compared, each has one site, chosen for its few bonds to the host, and beside a foreign atom if any is. It needn't be the easiest site. A group's atoms all get the same velocity, and the threshold for a recoil of just one of them could be quite different. A sample was searched again in other functionals. Three thresholds in r²SCAN were checked against electron-beam damage. A threshold's largest part is the energy to free an atom, which was checked by 24 elements' cohesive energies, without zero-point or spin–orbit terms. In r²SCAN those are a mean of 0.36 eV (6%) off, and the differences between elements 0.51 eV (25%), of which 94% have the right sign. The three thresholds meet the marks that were set beforehand, but those differences miss theirs, of 20%, so a comparison between elemental solids is rough."], "members": [{"member": "Cl from atom 72, with 1 bond to Si", "r²SCAN": 4.98}, {"member": "H from atom 75, with 1 bond to Si", "r²SCAN": 3.62}, {"member": "SiCl from atom 64, with 3 bonds to Si", "r²SCAN": 9.72}]}, {"quantity": "the frozen removal energy, in eV", "methods_and_checks": ["In VASP, on few k-points. The energy to take the kicked atoms far away with every atom frozen, theirs and the slab's, as single points on the r²SCAN structure. The slab and the free atoms are each neutral, and each the lowest that a few starting spins led to. The other methods start from r²SCAN's electronic states, and only rVV10 has long-range dispersion. Nothing relaxes, so it's more than a desorption energy. It can't be measured."], "members": [{"member": "Cl from atom 72, with 1 bond to Si", "r²SCAN": 4.12, "r²SCAN+rVV10": 4.22, "PBEsol": 4.38, "RPBE": 3.87, "HSE06": 4.13}, {"member": "H from atom 75, with 1 bond to Si", "r²SCAN": 3.52, "r²SCAN+rVV10": 3.53, "PBEsol": 3.52, "RPBE": 3.36, "HSE06": 3.5}, {"member": "SiCl from atom 64, with 3 bonds to Si", "r²SCAN": 6.29, "r²SCAN+rVV10": 6.53, "PBEsol": 6.25, "RPBE": 5.49, "HSE06": 6.34}], "agreement": {"margin": 0.1, "all methods": {"on_each_member's_sign": {"agree": 3, "disagree": 0}, "on_each_pair's_order": {"agree": 3, "disagree": 0}}, "r²SCAN+rVV10 against r²SCAN": {"on_each_member's_sign": {"agree": 3, "disagree": 0}, "on_each_pair's_order": {"agree": 3, "disagree": 0}, "mean_difference": 0.117, "mean_absolute_difference_as_percent_of_the_mean_size": 2.5, "mean_absolute_difference_in_changes_between_members_as_percent_of_their_mean_size": 8.3}, "PBEsol against r²SCAN": {"on_each_member's_sign": {"agree": 3, "disagree": 0}, "on_each_pair's_order": {"agree": 3, "disagree": 0}, "mean_difference": 0.0733, "mean_absolute_difference_as_percent_of_the_mean_size": 2.2, "mean_absolute_difference_in_changes_between_members_as_percent_of_their_mean_size": 10.8}, "RPBE against r²SCAN": {"on_each_member's_sign": {"agree": 3, "disagree": 0}, "on_each_pair's_order": {"agree": 3, "disagree": 0}, "mean_difference": -0.403, "mean_absolute_difference_as_percent_of_the_mean_size": 8.7, "mean_absolute_difference_in_changes_between_members_as_percent_of_their_mean_size": 23.1}, "HSE06 against r²SCAN": {"on_each_member's_sign": {"agree": 3, "disagree": 0}, "on_each_pair's_order": {"agree": 3, "disagree": 0}, "mean_difference": 0.0133, "mean_absolute_difference_as_percent_of_the_mean_size": 0.6, "mean_absolute_difference_in_changes_between_members_as_percent_of_their_mean_size": 2.5}}}]}